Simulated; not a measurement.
{"formula": "Tl3BiPu2Se6", "space_group": "C2/m", "property": "altermagnetism and spin splitting", "method": {"name": "r²SCAN+rVV10", "program": "dft", "known_error": "Its classing of a given order agreed with a second analysis for all 137 antiferromagnets in our tests, so it is as sure as the calculated order and structure."}, "notes": ["The values leave out spin–orbit coupling.", "The remaining notes are on the crystal's structure and ground state.", "A partly filled 5f shell has several states in r²SCAN, and a calculation can end in one that is up to 0.1 eV per atom above the lowest, with another gap and another ranking of the magnetic orders.", "The moments on plutonium are the spins alone, without the orbital moment, which opposes the spin and is usually as large or larger. The real moments on plutonium, and their order, may be quite different, or they may vanish. With five 5f electrons plutonium's real moment is about 1 μB at most, and with six it is zero, so a larger spin here doesn't mean a larger real moment.", "r²SCAN puts the filled 5f levels of plutonium too high and the empty ones too low, so the real gap may be much wider than r²SCAN's.", "The ground state's band edges weren't searched for again with spin–orbit coupling, so its gap with that may be too wide. The ground state's two gaps alone don't show whether spin–orbit coupling has inverted the bands.", "With spin–orbit coupling a gap in r²SCAN+rVV10 is usually too narrow, unless the bands are inverted, so it needn't be nearer the real one than the gap without.", "r²SCAN+rVV10 can choose the wrong magnetic order, or give one to a crystal that really has none."], "structure": {"cell": {"a": 7.334, "b": 12.886, "c": 7.974, "beta": 108.27}, "sites": [["Tl", "2a", 0, 0, 0], ["Tl", "4g", 0, 0.3321, 0], ["Bi", "2d", 0, 0.5, 0.5], ["Pu", "4h", 0, 0.1663, 0.5], ["Se", "4i", 0.2341, 0, 0.7129], ["Se", "8j", 0.2382, 0.3328, 0.7108]], "relaxed_in": "r²SCAN+rVV10", "starting_structure": "a calculated one from the Alexandria database"}, "values": {"is_altermagnet": false, "largest_spin_moment_within_a_sphere_μB": 4.83}, "ground_state": {"method": "r²SCAN+rVV10", "program": "dft", "energy_above_hull_meV_per_atom": 2, "magnetic_order": "antiferromagnetic"}, "notes_on_the_results": {"notes": ["In the calculated order, spins are parallel out to 4.25 Å, and opposed in all of the Pu–Pu pairs at 4.29 Å. The real crystal's pattern can be another.", "It isn't an altermagnet, since a translation takes one spin's atoms to the other's, which makes the two spins' bands the same at every k-point. None of the orders that were searched is one."]}}